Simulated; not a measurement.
{"defect": "interstitial O", "place": "1.7 Å from the electrode's outer plane at interface 2", "stack": "amorphous ZrO₂ between TiN(001) electrodes with 5.2 more O per nm²", "series": ["Interstitial O, in a stack of amorphous ZrO₂ between TiN(001) electrodes with 5.2 more O per nm², by its depth", "Interstitial O at the interface, for amorphous ZrO₂ between electrodes, by the electrode", "Interstitials at interface 2, in a stack of amorphous ZrO₂ between TiN(001) electrodes with 5.2 more O per nm², by the element"], "model": "The clean cell has 298 atoms and an area of 116 Å², with sides of 10.8 and 10.8 Å. It repeats the electrode and the oxide with no vacuum, so it's a shorted capacitor with two interfaces, whose outer planes of metal are 19.7 Å apart. The electrode is 5 atomic planes of rock-salt TiN(001). It has r²SCAN's lattice. The oxide has 6 O atoms beyond its formula for each interface. So thin a glass lies partly in layers along the electrodes. The learned potential PET-MAD melted the oxide and cooled it over 19 ps to its bulk's density, with springs that kept the electrode whole and the layers from mixing. r²SCAN took the lowest of 3 such stacks, tried 28 local disturbances on it (none of the last round lowered it by over 0.06 eV), and relaxed its atoms and period. It is one model, and a real interface has many structures. A barrier comes from a straight line through the oxide's inner potentials, extended towards the metal, though in a glass they can bend. ", "method": "Plane-wave PAW DFT, with waves that fade out about a cutoff of 510 eV and end at 561, a shifted 2×2×1 k-mesh and 0.2 eV of Gaussian smearing, extrapolated to none. The meta-GGA r²SCAN relaxed all the atoms. The screened hybrid HSE06, the meta-GGA LAK and the GGA PBEsol are single points on its structures. Each functional's last run had a search for lower electronic states, and a free spin unless a note says otherwise. A hybrid gives the oxide the widest gap of these, and is the least suited to the metal. The learned potential PET-MAD tried it in 14 voids of this region, and relaxed 28 more starts around the best. r²SCAN relaxed 3 of the resulting forms. Before r²SCAN's lowest form was chosen, another learned potential relaxed 64 distortions of the best so far, and r²SCAN relaxed 2 of the new forms that it gave. The lattice is the clean stack's. Every formation energy includes r²SCAN's step to a 4×4×1 mesh, which is −0.08 eV. The oxide's band edges are its bulk's in the same functional, lined up by the potential at its inner atoms. A glass's lie in the tails of its bands. The cell is neutral, so any charge on the defect comes from the electrodes, whose Fermi level sets it. Every value is for this cell's 8.6 × 10¹³ defects per cm², with no correction to a lone defect. Inside the oxide that density favours smaller charges, lowers a positive defect's levels and raises a negative one's. No value has vibrations or temperature.", "known_errors": "Against 10 measured barriers for electrons, in stacks with stoichiometric interfaces, HSE06 was 1.34 eV off on average (42% of their size), mostly too low. That failed our check, as it did no better between like cases than predicting no change. Against 8 measured barriers for electrons, in stacks with oxidised interfaces, HSE06 was 0.80 eV off on average (25% of their size), mostly too low. That failed our check, as it did no better between like cases than predicting no change. A defect's shift of the barrier had the measured sign in 9 of 9 cases in HSE06, as a median over sites, though 7 of those medians were under 0.1 eV. No formation energy or size of a shift was checked. Where this model's barriers differ from a real gate's, a defect inside the oxide can take another charge there, and its energy differs by about its charge times that. In r²SCAN, doubling the cell's area (at one k-point) lowered the formation energies of charged defects inside the oxide by 0.07 to 0.21 eV in HfO₂ (four cases, averaging 3.5% of their mean size) and by 0.4 to 0.5 eV in SiO₂ (three, 23%). It moved two in amorphous Al₂O₃ by −0.1 and +0.7 eV, the second of which had rebuilt the small cell's glass, and two at an interface by up to 0.06 eV. A harder search, from other random starts, agreed within 0.02 eV in 22 of 23 sampled cases, and lowered one O vacancy in a glass by 1.4 eV (23%). Both used only PET-MAD. Further starts from another learned potential lowered 5 of 50 cases by over 0.1 eV, by a median of 0.4 eV (19%) and up to 4.8, and the method says whether this case had those. No search annealed, so a lower form can still be missed, above all in a glass.", "notes": ["In r²SCAN the bonding also changed over 5 Å from the defect (7 bonds), which is particular to this model, and the bands' shifts include that dipole."], "conventions": "A formation energy exchanges atoms with O₂ molecules. Edges and peaks count from the Fermi level, and the near atoms' places from the defect, with z rising through the oxide from interface 1 to 2. The barrier runs from the Fermi level to the oxide's conduction edge. The bands' shift fades towards a far electrode because the two are shorted. The barrier's shift follows that of the bands back to the nearer interface, and a positive one raises the electrode's effective work function. A peak is one in the density of Kohn–Sham states on the oxide's atoms near the defect, between −5 and +2.8 eV, and isn't a charge transition level. An orbital of both spins that lay wholly on those atoms would count as two states.", "formation_energy_eV": {"HSE06": -1.23, "LAK": -1.75, "r²SCAN": -1.63, "PBEsol": -1.32}, "electron_barrier_of_the_clean_interface_eV": {"HSE06": 1.95, "LAK": 1.61, "r²SCAN": 1.62, "PBEsol": 1.4}, "shift_of_that_barrier_eV": {"HSE06": 0.17, "LAK": 0.19, "r²SCAN": 0.19, "PBEsol": 0.19}, "agreement_of_the_functionals": {"formation_energy": "the same sign in all, with a spread of 0.52 eV, or 35% of its mean size", "shift_of_the_barrier": "the same sign in all, with a spread of 0.02 eV, or 11% of its mean size"}, "relaxed_structure": {"r²SCAN": {"bonds_angstrom": {"O299": {"Ti12": 1.86, "Zr226": 1.99, "Ti25": 2.08}}, "new_bonds_between_host_atoms_angstrom": {"Ti13–O230": 2.09, "O139–Zr233": 2.2, "O149–Zr272": 2.82, "Zr173–O269": 2.65, "O199–Zr273": 2.5, "Zr242–O253": 2.29, "Zr254–O276": 2.49}, "broken_bonds_angstrom": {"Ti13–N31": 2.81, "Ti25–N47": 2.85, "O142–Zr197": 2.96, "Zr183–O259": 2.96, "O188–Zr219": 2.96, "Zr226–O230": 3.64, "Zr238–O265": 2.87}, "largest_move_of_a_host_atom_angstrom": {"within 5 Å": 1.39, "beyond": 0.65}, "near_atoms_angstrom": {"O299": [0.0, 0.0, 0.0], "Ti12": [-1.13, 0.63, 1.34], "Zr226": [0.6, -0.36, -1.86], "Ti25": [1.4, -1.11, 1.07], "N18": [1.08, 1.09, 1.87], "O230": [-2.13, 1.32, -0.14], "O276": [2.3, -0.83, -0.6], "N7": [-0.7, -1.59, 1.82], "O241": [0.85, -2.55, -0.14], "O246": [-1.25, -1.13, -2.26], "O240": [-0.36, 1.15, -2.94], "O295": [0.74, 3.28, -0.26], "Ti22": [0.63, 3.1, 1.59], "N2": [-1.42, 2.65, 1.88], "O298": [3.15, 1.73, -0.25], "N8": [-3.15, 0.11, 1.82], "O261": [1.17, -2.13, -2.72]}}}, "other_minima_without_the_electronic_search": {"r²SCAN": [{"eV_higher": 0.33, "bonded_to": "two Ti and one Zr"}, {"eV_higher": 0.95, "bonded_to": "five Ti"}]}, "electrons": {"HSE06": {"oxide_edges_nearest_the_defect_in_the_clean_stack_eV": {"valence": -3.11, "conduction": 1.95}, "those_edges_as_the_layer_of_defects_shifts_them_eV": {"valence": -3.01, "conduction": 2.06}, "peaks_that_it_adds_in_that_gap": "none found", "bader_electrons_gained_by_the_electrode": -1.02, "bader_charges": {"O299": -1.21, "Ti12": 2.23, "Zr226": 2.7, "Ti25": 2.23}, "their_changes_from_the_clean_stack": {"Ti12": 0.1, "Zr226": -0.01, "Ti25": 0.08}, "spin_on_the_near_atoms_muB": 0.0, "shift_of_the_oxide's_bands_eV_by_distance_from_that_interface": {"4 Å": 0.13, "7 Å": 0.14, "10 Å": 0.13, "13 Å": 0.1, "16 Å": 0.09}}, "LAK": {"oxide_edges_nearest_the_defect_in_the_clean_stack_eV": {"valence": -2.48, "conduction": 1.61}, "those_edges_as_the_layer_of_defects_shifts_them_eV": {"valence": -2.35, "conduction": 1.74}, "peaks_that_it_adds_in_that_gap": "none found", "bader_electrons_gained_by_the_electrode": -1.02, "bader_charges": {"O299": -1.19, "Ti12": 2.21, "Zr226": 2.69, "Ti25": 2.2}, "their_changes_from_the_clean_stack": {"Ti12": 0.08, "Zr226": -0.01, "Ti25": 0.06}, "spin_on_the_near_atoms_muB": 0.0, "shift_of_the_oxide's_bands_eV_by_distance_from_that_interface": {"4 Å": 0.13, "7 Å": 0.15, "10 Å": 0.13, "13 Å": 0.1, "16 Å": 0.09}}, "r²SCAN": {"oxide_edges_nearest_the_defect_in_the_clean_stack_eV": {"valence": -2.38, "conduction": 1.62}, "those_edges_as_the_layer_of_defects_shifts_them_eV": {"valence": -2.25, "conduction": 1.75}, "peaks_that_it_adds_in_that_gap": "none found", "bader_electrons_gained_by_the_electrode": -0.98, "bader_charges": {"O299": -1.17, "Ti12": 2.15, "Zr226": 2.66, "Ti25": 2.15}, "their_changes_from_the_clean_stack": {"Ti12": 0.08, "Zr226": -0.01, "Ti25": 0.06}, "spin_on_the_near_atoms_muB": 0.0, "shift_of_the_oxide's_bands_eV_by_distance_from_that_interface": {"4 Å": 0.13, "7 Å": 0.15, "10 Å": 0.13, "13 Å": 0.1, "16 Å": 0.09}}, "PBEsol": {"oxide_edges_nearest_the_defect_in_the_clean_stack_eV": {"valence": -2.09, "conduction": 1.4}, "those_edges_as_the_layer_of_defects_shifts_them_eV": {"valence": -1.96, "conduction": 1.53}, "peaks_that_it_adds_in_that_gap": "none found", "bader_electrons_gained_by_the_electrode": -0.95, "bader_charges": {"O299": -1.12, "Ti12": 2.04, "Zr226": 2.55, "Ti25": 2.05}, "their_changes_from_the_clean_stack": {"Ti12": 0.09, "Zr226": 0.0, "Ti25": 0.06}, "spin_on_the_near_atoms_muB": 0.0, "shift_of_the_oxide's_bands_eV_by_distance_from_that_interface": {"4 Å": 0.14, "7 Å": 0.15, "10 Å": 0.12, "13 Å": 0.1, "16 Å": 0.09}}}, "run_times": ["survey of an interstitial's places with the learned potential PET-MAD (299 atoms): 156 s on 16 vCPUs (AMD EPYC).", "search of the defect's forms with the learned potential PET-MAD (299 atoms): 571 s on 16 vCPUs (AMD EPYC).", "relaxation with r²SCAN, 7 runs (298 to 299 atoms): 122 to 710 s each on 16 vCPUs (AMD EPYC, Intel Xeon).", "single point with r²SCAN, 4 runs (298 to 299 atoms): 236 to 719 s each on 32 vCPUs (AMD EPYC).", "relaxations with a learned potential, and not DFT (299 atoms): 18 s on one shared H100.", "single point with HSE06, 2 runs (298 to 299 atoms): 178 to 191 s each on one H200.", "single point with LAK, 2 runs (298 to 299 atoms): 547 to 1,305 s each on 32 vCPUs (AMD EPYC, Intel Xeon).", "single point with PBEsol, 2 runs (298 to 299 atoms): 448 to 890 s each on 32 vCPUs (AMD EPYC, Intel Xeon)."]}